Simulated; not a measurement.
{"material": "YIn₃ on In₂AsP(001)", "family": "metallic compounds on III–V and II–VI semiconductors", "design": {"semiconductor": "In2AsP", "face": "(001)", "contact": "YIn3"}, "name": "YIn₃ on In₂AsP(001)", "semiconductor": "In2AsP", "semiconductor_face": "(001)", "contact": "YIn3", "contact_structure": "relaxed from COD 1539399", "contact_space_group": "Pm-3m", "spin": "none, so any magnetic order is left out", "terminating_element": null, "segregated_element": null, "method": "Periodic cells of alternating semiconductor and contact, each with two interfaces and its own orientation of the contact, which takes the strain. The learned potential PET-MAD chose each cell's endings and arrangement. Our DFT code then relaxed all but the semiconductor's middle in r²SCAN (PAW, 480 eV). A barrier joins r²SCAN's Fermi level to the bulk's HSE06 band edges through the electrostatic potential in that middle, with spin–orbit coupling in the valence edge. It and the interface energy are means of the cell's two interfaces. The interface energy is against the bulk semiconductor and the strained contact, whose strain energy is the learned potential's, at the chemical potentials given, which are in the middle of any range that is left free, and against the pure element for any added atoms. That with no reservoir has each cell at the potentials that favour it least, of those that the two crystals allow with the difference between the two mixed elements held as given. A relaxation has settled once its forces are under 0.12 eV/Å and the next step promises under 0.03 eV, or once they are under 0.35 eV/Å and two steps have gained under 0.03 eV.", "check_against_measurements": {"summary": "This method failed its comparison with measurements on such contacts. Against 47 published barriers of cleanly laid contacts on III–V crystals, nearly all pure metals and two on an antimony-covered face, it was 0.30 eV off (root mean square), and 0.19 eV too low on average. The difference between two contacts on one crystal was 0.22 eV off, which is worse than the 0.17 eV of predicting none, though the difference between two semiconductors under one metal did beat that. These compounds, the ordered alloys and interface energies are unchecked. So these values are this method's, and aren't known to be a real contact's.", "properties": {}}, "notes": ["arsenic's chemical potential is against its layers as r²SCAN relaxed them, which lie much further apart than in grey arsenic", "every interface is clean and at 0 K; the search lets the outer 3 to 4 Å of each crystal mix, which for a reactive metal can take up most or all of the contact, as that may be only 11 Å thick", "the search is short and can miss the lowest arrangement, and the barriers have no image lowering or band bending", "the k-mesh is shifted to leave out the zone's centre, so states at a band's very edge aren't sampled; a negative barrier means that the Fermi level lies in the band, and its size is rough", "VASP supplied the band edges' small steps from the k-mesh to the true extrema, and the spin–orbit shift", "the two mixed elements' chemical potentials differ as the energies of formation of InAs and InP do, or as nearly as the contact allows", "In₂AsP is an ordered crystal, which stands for the alloy with equal parts"], "caution": "Some of these results are doubtful; see the notes after them.", "electron_barrier_eV": -0.39, "hole_barrier_eV": 1.14, "hse06_band_gap_eV": 0.75, "interface_energy_J_per_m2": 0.06, "interface_energy_with_no_reservoir_J_per_m2": 0.86, "values_are": "means over the cells", "cells_without_a_result": 0, "barrier_standard_error_eV": 0.14, "barrier_standard_error_is": "from the 0.14 eV by which such a contact's cells usually scatter", "chemical_potentials_against_the_elements_eV": {"In": -0.36, "As": -0.4, "P": -0.38, "Y": -1.08}, "cells": [{"contact_face": "(100)", "contact_strains_percent": [2.9, 2.9], "area_angstrom2": 90.2, "formula": "As24In81P25Y19", "electron_barrier_eV": -0.39, "hole_barrier_eV": 1.14, "interface_energy_J_per_m2": 0.06, "rough_electron_barriers_at_the_semiconductors_upper_and_lower_faces_from_the_field_in_its_middle_eV": [-0.27, -0.51], "k_mesh": [4, 4, 1], "largest_force_eV_per_angstrom": 0.047, "relaxation_settled": true, "thickest_mixed_layer_angstrom": 1.7, "contact_atoms": 56, "contact_atoms_over_3.6_angstrom_from_the_semiconductors": 37, "structure_from_the_learned_potential": {"lattice_angstrom": [[-8.495, 4.248, 0.0], [-4.247, -8.496, 0.0], [-4.624, 1.676, 43.888]], "species": ["In", "In", "In", "In", "In", "In", "In", "In", "In", "In", "Y", "Y", "In", "Y", "In", "Y", "P", "P", "P", "P", "In", "P", "Y", "Y", "In", "In", "In", "In", "As", "As", "As", "As", "As", "In", "In", "In", "In", "In", "P", "P", "P", "P", "P", "In", "In", "In", "In", "In", "As", "As", "As", "As", "As", "In", "In", "In", "In", "In", "P", "P", "P", "P", "P", "In", "In", "In", "In", "In", "As", "As", "As", "As", "As", "In", "In", "In", "In", "In", "P", "P", "P", "P", "P", "In", "In", "In", "In", "In", "As", "As", "As", "As", "As", "In", "In", "In", "In", "In", "P", "P", "P", "P", "P", "In", "In", "In", "In", "Y", "Y", "As", "As", "As", "As", "In", "Y", "Y", "Y", "In", "In", "In", "In", "In", "In", "In", "In", "In", "In", "In", "In", "Y", "Y", "Y", "Y", "In", "In", "In", "In", "In", "In", "In", "In", "In", "In", "In", "In", "Y", "Y", "Y", "Y"], "cartesian_positions_angstrom": [[-6.153, 0.352, -18.221], [-5.064, -2.655, -18.119], [-9.226, -0.651, -18.156], [-1.861, -1.555, -18.005], [-8.22, -3.594, -18.01], [-7.265, 3.914, -17.944], [-2.707, 1.564, -17.936], [-3.928, -5.944, -17.816], [-4.999, 2.582, -16.302], [-2.782, -3.783, -15.996], [-8.098, 1.53, -16.008], [-4.241, -0.606, -15.777], [-7.321, -1.576, -15.732], [-5.978, -4.548, -15.632], [-1.229, 0.246, -15.383], [-10.627, -3.104, -15.033], [-9.356, -0.47, -14.323], [-4.28, -2.75, -14.046], [-8.348, -4.647, -14.086], [-4.431, -6.334, -13.588], [-5.713, 1.289, -13.543], [-7.734, 3.022, -13.756], [-1.738, -2.342, -13.007], [-6.975, -6.497, -12.559], [-4.269, -4.303, -12.004], [-8.535, -3.454, -11.849], [-8.33, -0.712, -11.882], [-12.622, -3.985, -11.764], [-2.304, -0.144, -10.731], [-6.407, -4.357, -10.482], [-2.064, -4.147, -10.55], [-6.074, 0.026, -10.72], [-10.522, -4.222, -10.322], [-6.386, 1.976, -8.974], [-10.62, -2.061, -8.885], [-6.373, -6.517, -8.913], [-6.359, -2.003, -8.987], [-2.125, -2.091, -8.892], [-8.495, -6.372, -7.501], [-8.495, -2.124, -7.501], [-4.247, -6.372, -7.501], [-4.247, -2.124, -7.501], [-8.495, 2.124, -7.501], [-8.495, -4.248, -6.048], [-8.495, 0.0, -6.048], [-4.247, -4.248, -6.048], [-4.247, 0.0, -6.048], [0.0, 0.0, -6.048], [-10.618, -4.248, -4.501], [-10.618, 0.0, -4.501], [-6.371, -4.248, -4.501], [-6.371, 0.0, -4.501], [-2.124, 0.0, -4.501], [-6.371, 2.124, -2.952], [-10.618, -2.124, -2.952], [-6.371, -6.372, -2.952], [-6.371, -2.124, -2.952], [-2.124, -2.124, -2.952], [-8.495, -6.372, -1.5], [-8.495, -2.124, -1.5], [-4.247, -6.372, -1.5], [-4.247, -2.124, -1.5], [-8.495, 2.124, -1.5], [-8.495, -4.248, -0.047], [-8.495, 0.0, -0.047], [-4.247, -4.248, -0.047], [-4.247, 0.0, -0.047], [0.0, 0.0, -0.047], [-10.618, -4.248, 1.5], [-10.618, 0.0, 1.5], [-6.371, -4.248, 1.5], [-6.371, 0.0, 1.5], [-2.124, 0.0, 1.5], [-6.371, 2.124, 3.048], [-10.618, -2.124, 3.048], [-6.371, -6.372, 3.048], [-6.371, -2.124, 3.048], [-2.124, -2.124, 3.048], [-8.495, -6.372, 4.501], [-8.495, -2.124, 4.501], [-4.247, -6.372, 4.501], [-4.247, -2.124, 4.501], [-8.495, 2.124, 4.501], [-8.495, -4.248, 5.954], [-8.495, 0.0, 5.954], [-4.247, -4.248, 5.954], [-4.247, 0.0, 5.954], [0.0, 0.0, 5.954], [-10.618, -4.248, 7.501], [-10.618, 0.0, 7.501], [-6.371, -4.248, 7.501], [-6.371, 0.0, 7.501], [-2.124, 0.0, 7.501], [-6.342, 2.086, 9.037], [-10.578, -2.11, 8.974], [-6.439, -6.357, 9.045], [-6.247, -2.12, 9.042], [-2.268, -2.115, 9.06], [-4.214, -6.403, 10.336], [-8.569, 2.107, 10.414], [-4.263, 2.025, 10.602], [-8.426, -2.204, 10.548], [-4.282, -2.078, 10.784], [-12.293, -4.246, 11.718], [-9.396, -4.405, 11.832], [-8.676, 0.021, 11.846], [-4.405, -4.538, 12.065], [-3.775, 0.128, 12.59], [-6.507, -2.316, 12.692], [-6.496, 0.388, 13.606], [-10.615, -0.396, 13.671], [-1.109, 0.319, 13.865], [-8.289, -3.9, 14.203], [-3.81, -2.51, 14.528], [-8.891, 1.785, 14.615], [-11.014, -3.113, 14.619], [-6.051, -5.475, 14.73], [-6.457, 0.038, 16.5], [-3.483, 1.061, 16.691], [-9.581, -0.915, 16.752], [-5.452, -3.108, 16.918], [-8.564, -4.248, 16.893], [-7.342, 3.238, 16.937], [-2.336, -2.023, 17.062], [-4.17, -6.142, 17.055], [-3.263, -4.107, 19.156], [-1.147, 0.117, 18.922], [-7.525, -2.011, 19.015], [-5.395, 2.179, 19.143], [-8.538, 1.155, 19.094], [-10.64, -3.081, 19.152], [-4.428, -0.925, 19.163], [-6.464, -5.255, 19.14], [-9.643, -0.943, 21.352], [-7.606, 3.329, 21.349], [-5.429, -3.071, 21.353], [-3.189, 1.102, 21.346], [-2.188, -1.984, 21.351], [-4.326, -6.317, 21.377], [-6.5, 0.072, 21.366], [-8.568, -4.128, 21.32], [-3.286, -4.187, 23.475], [-1.124, 0.116, 23.765], [-7.524, -2.069, 23.722], [-5.402, 2.231, 23.498], [-8.535, 1.167, 23.588], [-10.649, -3.14, 23.606], [-4.344, -0.89, 23.598], [-6.521, -5.235, 23.535]]}, "structure_relaxed_in_r2scan": {"lattice_angstrom": [[-8.495, 4.248, 0.0], [-4.247, -8.496, 0.0], [-4.633, 1.654, 43.934]], "species": ["In", "In", "In", "In", "In", "In", "In", "In", "In", "In", "Y", "Y", "In", "Y", "In", "Y", "P", "P", "P", "P", "In", "P", "Y", "Y", "In", "In", "In", "In", "As", "As", "As", "As", "As", "In", "In", "In", "In", "In", "P", "P", "P", "P", "P", "In", "In", "In", "In", "In", "As", "As", "As", "As", "As", "In", "In", "In", "In", "In", "P", "P", "P", "P", "P", "In", "In", "In", "In", "In", "As", "As", "As", "As", "As", "In", "In", "In", "In", "In", "P", "P", "P", "P", "P", "In", "In", "In", "In", "In", "As", "As", "As", "As", "As", "In", "In", "In", "In", "In", "P", "P", "P", "P", "P", "In", "In", "In", "In", "Y", "Y", "As", "As", "As", "As", "In", "Y", "Y", "Y", "In", "In", "In", "In", "In", "In", "In", "In", "In", "In", "In", "In", "Y", "Y", "Y", "Y", "In", "In", "In", "In", "In", "In", "In", "In", "In", "In", "In", "In", "Y", "Y", "Y", "Y"], "cartesian_positions_angstrom": [[-6.176, 0.386, -18.251], [-5.033, -2.652, -18.127], [-9.226, -0.602, -18.158], [-1.881, -1.575, -18.035], [-8.236, -3.611, -17.995], [-7.254, 3.924, -17.928], [-2.72, 1.604, -17.916], [-3.939, -5.898, -17.84], [-5.02, 2.543, -16.276], [-2.802, -3.787, -15.979], [-8.093, 1.519, -16.031], [-4.291, -0.595, -15.81], [-7.376, -1.578, -15.799], [-5.975, -4.442, -15.621], [-1.281, 0.222, -15.401], [-10.636, -3.145, -15.026], [-9.372, -0.492, -14.311], [-4.313, -2.706, -14.024], [-8.345, -4.639, -14.054], [-4.428, -6.346, -13.617], [-5.635, 1.364, -13.517], [-7.703, 2.957, -13.729], [-1.757, -2.313, -13.056], [-6.95, -6.504, -12.573], [-4.273, -4.3, -12.048], [-8.511, -3.448, -11.823], [-8.338, -0.692, -11.881], [-12.605, -3.994, -11.808], [-2.288, -0.131, -10.702], [-6.371, -4.348, -10.456], [-2.075, -4.165, -10.544], [-6.044, 0.011, -10.746], [-10.527, -4.227, -10.32], [-6.391, 1.958, -9.007], [-10.624, -2.064, -8.903], [-6.372, -6.521, -8.937], [-6.354, -1.993, -9.008], [-2.124, -2.102, -8.916], [-8.495, -6.372, -7.501], [-8.495, -2.124, -7.501], [-4.247, -6.372, -7.501], [-4.247, -2.124, -7.501], [-8.495, 2.124, -7.501], [-8.495, -4.248, -6.048], [-8.495, 0.0, -6.048], [-4.247, -4.248, -6.048], [-4.247, 0.0, -6.048], [0.0, 0.0, -6.048], [-10.618, -4.248, -4.501], [-10.618, 0.0, -4.501], [-6.371, -4.248, -4.501], [-6.371, 0.0, -4.501], [-2.124, 0.0, -4.501], [-6.371, 2.124, -2.952], [-10.618, -2.124, -2.952], [-6.371, -6.372, -2.952], [-6.371, -2.124, -2.952], [-2.124, -2.124, -2.952], [-8.495, -6.372, -1.5], [-8.495, -2.124, -1.5], [-4.247, -6.372, -1.5], [-4.247, -2.124, -1.5], [-8.495, 2.124, -1.5], [-8.495, -4.248, -0.047], [-8.495, 0.0, -0.047], [-4.247, -4.248, -0.047], [-4.247, 0.0, -0.047], [0.0, 0.0, -0.047], [-10.618, -4.248, 1.5], [-10.618, 0.0, 1.5], [-6.371, -4.248, 1.5], [-6.371, 0.0, 1.5], [-2.124, 0.0, 1.5], [-6.371, 2.124, 3.048], [-10.618, -2.124, 3.048], [-6.371, -6.372, 3.048], [-6.371, -2.124, 3.048], [-2.124, -2.124, 3.048], [-8.495, -6.372, 4.501], [-8.495, -2.124, 4.501], [-4.247, -6.372, 4.501], [-4.247, -2.124, 4.501], [-8.495, 2.124, 4.501], [-8.495, -4.248, 5.954], [-8.495, 0.0, 5.954], [-4.247, -4.248, 5.954], [-4.247, 0.0, 5.954], [0.0, 0.0, 5.954], [-10.618, -4.248, 7.501], [-10.618, 0.0, 7.501], [-6.371, -4.248, 7.501], [-6.371, 0.0, 7.501], [-2.124, 0.0, 7.501], [-6.328, 2.078, 9.054], [-10.545, -2.11, 9.002], [-6.43, -6.364, 9.061], [-6.239, -2.114, 9.069], [-2.256, -2.115, 9.089], [-4.199, -6.392, 10.314], [-8.542, 2.108, 10.392], [-4.258, 1.996, 10.585], [-8.405, -2.196, 10.55], [-4.27, -2.045, 10.774], [-12.276, -4.239, 11.702], [-9.368, -4.413, 11.827], [-8.664, 0.033, 11.853], [-4.462, -4.513, 12.013], [-3.786, 0.17, 12.681], [-6.491, -2.278, 12.734], [-6.524, 0.467, 13.618], [-10.667, -0.383, 13.601], [-1.06, 0.301, 13.842], [-8.297, -3.864, 14.194], [-3.816, -2.471, 14.538], [-8.924, 1.75, 14.665], [-11.02, -3.087, 14.636], [-6.042, -5.465, 14.73], [-6.487, 0.065, 16.546], [-3.484, 0.973, 16.499], [-9.601, -0.92, 16.807], [-5.444, -3.118, 16.896], [-8.568, -4.252, 16.898], [-7.398, 3.278, 16.93], [-2.369, -1.979, 17.048], [-4.208, -6.215, 17.044], [-3.278, -4.127, 19.117], [-1.181, 0.139, 18.99], [-7.523, -2.008, 19.037], [-5.386, 2.171, 19.064], [-8.56, 1.171, 19.092], [-10.637, -3.078, 19.17], [-4.426, -0.922, 19.171], [-6.477, -5.238, 19.138], [-9.661, -0.934, 21.377], [-7.554, 3.308, 21.353], [-5.427, -3.087, 21.385], [-3.237, 1.148, 21.36], [-2.2, -2.003, 21.363], [-4.336, -6.301, 21.402], [-6.5, 0.083, 21.353], [-8.566, -4.145, 21.353], [-3.302, -4.193, 23.522], [-1.135, 0.102, 23.704], [-7.525, -2.079, 23.705], [-5.416, 2.243, 23.569], [-8.526, 1.182, 23.611], [-10.678, -3.144, 23.639], [-4.349, -0.868, 23.596], [-6.529, -5.261, 23.601]]}}], "notes_on_the_results": {"notes": ["at electron barriers under 0.10 eV the Fermi level is inside r²SCAN's own conduction band, whose electrons may hold the barrier up", "in its cell the two crystals have mixed, so the interface isn't abrupt: the barrier there is that of the mixed layer found, and not of the contact's own crystal and face, and the interface energy includes the heat of that reaction, as far as this thin cell and short search let it go", "the search could add or remove atoms at the chemical potentials given, as if from a reservoir, and the interface energy includes what that gained; had the two crystals been their only source, with pure elements left over or the alloy's proportions shifted, the same cells would give 0.86 J/m², or less if those elements reacted in turn", "along (001) this ordered alloy is a stack of pure planes, and the search tried only three of each face's four endings, so which parent compound's layer meets the contact, and a surplus of up to a plane, may come from that limit or from only a slight preference"]}, "run_times": ["structure search with the learned potential PET-MAD (149 atoms): 690 s on 16 vCPUs (AMD EPYC).", "r²SCAN relaxation in our DFT code (149 atoms): 177 s on 16 vCPUs (AMD EPYC).", "r²SCAN single point in our DFT code (149 atoms): 417 s on 60 vCPUs (AMD EPYC)."]}